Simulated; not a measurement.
{"formula": "CaCuSF", "space_group": "P4/nmm", "property": "point defect", "of": {"defect": "S on F's site"}, "method": {"name": "HSE06 supercell at one k-point, with the atoms held where r²SCAN left them after a search in PBEsol, and corrected for its size", "program": "VASP 6.6.1, with our DFT code for the band gap and the permittivities, and pydefect 0.10.1 for the correction", "known_error": "This sort of defect wasn't checked systematically, but donors' levels deeper than 0.1 eV were 0.3 eV from measured ones on average, and anion vacancies' 0.5 eV; it binds localised holes less deeply than our study in r²SCAN, by up to 2 eV in the widest gaps."}, "notes": ["Charges from +1 to −1 were calculated, in a supercell of 64 atoms whose images lie 10.7 Å apart. There, at one mean-value k-point, away from Γ, VASP relaxed eight defect structures with PBEsol, and then, with r²SCAN, the best at each charge that the defect held. A relaxation stops, often at its first step in the second functional, once it is predicted to gain under 4 meV more in the first or 8 meV in the second, and that gain is counted. One that runs out of steps may have up to 50 meV left. The size correction (after Kumagai and Oba) uses a static permittivity of 12.2 to 14.8 by axis.", "Only the nearest neighbours are listed, so longer bonds may be left out.", "The remaining notes are on the crystal's structure and ground state.", "r²SCAN puts Cu's and Ag's filled d levels too high, so such a compound's gap is typically 0.6 to 1.1 eV too narrow, and can close."], "caution": "Some of these results are doubtful; see the notes after them.", "values": {"host_band_gap_eV": 2.9, "stable_charges": [0, -1], "further_charges_may_be_stable": true, "transition_levels": [{"charges": "0/-1", "above_valence_band_eV": 0.11, "below_conduction_band_eV": 2.79, "kind": "shallow acceptor"}]}, "structure": {"origin_choice": 2, "cell": {"a": 3.784, "c": 8.382}, "sites": [["Ca", "2c", 0.25, 0.25, 0.3402], ["Cu", "2a", 0.75, 0.25, 0], ["S", "2c", 0.25, 0.25, 0.8247], ["F", "2b", 0.75, 0.25, 0.5]], "relaxed_in": "r²SCAN", "starting_structure": "a calculated one, made by putting other elements into a structure from the Materials Project or the Crystallography Open Database and relaxing it with the learned potential PET-OMat"}, "ground_state": {"method": "r²SCAN", "program": "our DFT code", "energy_above_hull_meV_per_atom": 3, "magnetic_order": "none"}, "notes_on_the_results": {"notes": ["VASP then ran HSE06 on two of the defect's structures and on the perfect cell, with the atoms held. Those are the states that were stable in r²SCAN or might become so, and the hybrid hasn't tested any other charge. The valence-band top is the perfect cell's highest level, moved by r²SCAN's step from its k-point to the true top, and the gap of 2.9 eV is HSE06's by our DFT code.", "As the Fermi level rises through the gap, the defect's charge goes from 0 to −1. (0/−1) is shallow: no deeper state of its hole was found, and a hydrogen-like model with a calculated band mass of 1.6 free-electron masses binds it by roughly 0.11 eV. No positive state was found to be stable in the gap (but no starting structure put a second hole into the first one's distortion).", "Counting from the valence-band top, the study from r²SCAN's energies, in the same gap, has (0/−1) at 0.14 eV. That study's energy at a charge of 0 isn't plain r²SCAN's, whose self-interaction tends to spread a carrier. The trapped hole's energy is taken from its orbital, as calculated in the same structure without that carrier.", "At a charge of −1, it has 4 Ca at 2.50 Å and 4 F at 2.83 Å, where F had 4 Ca at 2.32 Å and 4 F at 2.68 Å.", "At a charge of 0, HSE06 leaves a force of 1.0 eV/Å, net of any in the perfect cell, on an atom of a localised state that misses being stable by 0.02 eV, so that state might gain up to some tenths of an eV by relaxing.", "A shallow level's depth isn't the hybrid's own, since the model takes its mass and permittivity from the study in r²SCAN. HSE06 often makes so wide a gap too narrow, by a few tenths of an eV or, in the widest, by over 2 eV, so levels may lie further from one edge or both than is given, and one just inside the true gap may be missed."]}, "run_times": {"this_property": ["Our DFT code, r²SCAN single point (8 atoms, 72 k-points): 7 s on 4 vCPUs (AMD EPYC).", "Our DFT code, HSE06 single point (8 atoms, 72 k-points): 14 s on 16 vCPUs (AMD EPYC).", "Our DFT code, r²SCAN single point with band energies (8 atoms, 144 k-points, bands at 4 k-points): 9 s on 4 vCPUs (AMD EPYC).", "Our DFT code, r²SCAN DFPT Γ-point phonons, permittivity and Born charges with their ground state (8 atoms, 128 k-points, further k-points of its own for the field's response): 27 s on 16 vCPUs (AMD EPYC).", "pydefect, finite-size charge corrections, 12 runs: 1 to 2 s each on 4 vCPUs (AMD EPYC), summing to 22 s.", "Its runs, timed or not, include those on the perfect crystal, and the semilocal search for the defect's structures."]}}